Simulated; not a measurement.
{"formula": "Tl2Hg3S4", "space_group": "C2/c", "property": "relaxed structure and ground state", "method": {"name": "PBE", "program": "VASP 6.6.1", "in_general": "The crystal is relaxed with density functional theory in VASP, a plane-wave PAW code, using PBE, a GGA functional, with spin. DFT starts from a learned potential's guess (PET-MAD or PET-OMat) where that lies near the starting structure, and from the starting structure too where the guess goes far. A few collinear magnetic orders are tried wherever a moment survives, and the relaxation keeps the starting symmetry unless such an order lowers it. All this is at 0 K, for perfectly ordered crystals, without zero-point energy, spin–orbit coupling, a Hubbard U or long-range dispersion forces. VASP gives the energies, forces and stresses, and our own optimiser moves the atoms and the cell, with the stress corrected for the finite cutoff.", "caveats": ["Spin–orbit coupling, which is left out, may narrow this gap. In our tests on 202 insulators with thallium, pooled over methods from PBE and r²SCAN to hybrids and G₀W₀, it took 0.15 eV off the gap in the median, and up to 1.0."]}, "structure": {"cell": {"a": 12.131, "b": 6.759, "c": 13.827, "beta": 109.57}, "sites": [["Tl", "8f", 0.2035, 0.0509, 0.0686], ["Hg", "4e", 0, 0.0881, 0.25], ["Hg", "8f", 0.0613, 0.4218, 0.6544], ["S", "8f", 0.0603, 0.3049, 0.4159], ["S", "8f", 0.1711, 0.1515, 0.7465]], "relaxed_in": "PBE", "starting_structure": "a measured one from the Crystallography Open Database", "before_relaxation": {"space_group": "C2/c", "cell": {"a": 11.493, "b": 6.695, "c": 12.937, "beta": 114.98}, "sites": [["Tl", "8f", 0.174, 0.0785, 0.0494], ["Hg", "4e", 0, 0.1252, 0.25], ["Hg", "8f", 0.0616, 0.3869, 0.6522], ["S", "8f", 0.0871, 0.3527, 0.4256], ["S", "8f", 0.1787, 0.1093, 0.7566]]}}, "values": {"volume_Å3_per_atom": 29.67, "density_g_per_cm3": 7.08, "formation_energy_eV_per_atom": -0.229, "band_gap_eV": 1.69, "least_direct_gap_eV": 1.89, "magnetic_order": "none"}, "measured": ["Measured at an unlisted temperature: a = 11.493 Å, b = 6.695 Å, c = 12.937 Å and β = 114.98° (Johnsen et al., Chemistry of Materials, 2011; COD 4000817). The relaxed volume is 18.4% larger. In the measured cell, the relaxed fractional coordinates put the farthest atom 0.42 Å from its measured place. One Hg atom's 4 nearest S in the measured crystal lie at a mean of 2.56 Å, and in the relaxed one the same atoms lie at a mean of 2.63 Å. Either the calculation or the measurement may be at fault, since published coordinates are often much less sure than the cell."], "notes_on_the_results": {"notes": ["Relaxed Tl₂Hg₃S₄: space group C2/c, 18 atoms in the primitive cell, 29.67 Å³ per atom, 7.08 g/cm³", "Neighbours: Tl has 4 S at 2.95 to 3.29 Å and 1 Tl at 3.68 Å [TlS₄, all to one side, with angles of 78 to 168°; 1 more S at 3.70 Å]. Hg1 has 4 S (2 at 2.61 and 2 at 2.65 Å) [HgS₄ tetrahedron, angles 105 to 112°]. Hg2 has 2 S at 2.36 and 2.37 Å (171° apart) [2 more S at 3.39 to 3.44 Å]. S1 has 2 Hg at 2.36 and 2.61 Å (97° apart) and 2 Tl at 3.26 and 3.29 Å. S2 has 2 Hg at 2.37 and 2.65 Å (100° apart) and 2 Tl at 2.95 and 3.21 Å. The shortest Hg–Hg distance is 3.44 Å and Tl–Hg 3.94 Å.", "DFT ends in this structure from a learned potential's guess, which lay near the starting structure.", "Formation energy: −0.229 eV per atom, from hcp Tl (space group P6_3/mmc), simple cubic Hg (space group Pm-3m, not its usual form) and orthorhombic S₈ (space group Fddd).", "Magnetism: no moments survive from a start with parallel spins.", "Band gap (PBE): 1.69 eV, indirect, from a point near k = (1, 0.26, 0) to a point near k = (0, 0.08, 0). The least direct gap is 1.89 eV, at a point near k = (1, 0.29, 0). Spin–orbit coupling, which is left out, may narrow this gap. In our tests on 202 insulators with thallium, pooled over methods from PBE and r²SCAN to hybrids and G₀W₀, it took 0.15 eV off the gap in the median, and up to 1.0. Here k is in the reciprocal axes of the conventional cell."]}, "run_times": {"this_calculation": ["VASP, PBE single point (18 atoms, 15 k-points, spin-polarised, light settings): 84 s on 32 vCPUs (AMD EPYC).", "The learned potential PET-OMat, finite-difference Hessian to precondition DFT's relaxation, 3 runs (18 atoms): 8 to 10 s each on 4 vCPUs (AMD EPYC), summing to 28 s.", "VASP, PBE relaxation, 3 runs (18 atoms): from 3.7 min (15 k-points, 3 steps) to 11 min (15 k-points, 10 steps) on 32 vCPUs, summing to 20 min.", "VASP, PBE single point with band energies (18 atoms, 24 k-points, bands at 158 k-points): 7.8 min on 32 vCPUs (Intel Xeon).", "Together these used 16 vCPU-hours."]}}